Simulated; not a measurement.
{"formula": "AsO2", "space_group": "Pnma", "property": "point defect", "of": {"defect": "N on O's site", "site": ["O", "8d", 0.0846, 0.5045, 0.321]}, "method": {"name": "r²SCAN+rVV10 supercell at one k-point, searched from several starting structures in PBEsol, corrected for its size, and set against HSE06's band edges", "program": "VASP 6.6.1, with our DFT code for the band edges and the permittivity, and pydefect 0.10.1 for the correction", "known_error": "Twenty-four acceptors' levels were 0.26 eV from measured ones on average, and mostly too deep; formation energies were 0.5 eV off for Schottky and Frenkel pairs, nearly all in halides, and a like calculation of neutral oxygen vacancies was 0.8 eV off."}, "notes": ["Each charge's spin was chosen at a k-point that splits degenerate levels, and in PBEsol unless another came close there, so a higher one may be the true one. Only the nearest neighbours are listed, so longer bonds may be left out.", "The remaining notes are on the crystal's structure and ground state.", "The gap in r²SCAN+rVV10 is typically 20 to 30% too narrow, by our tests."], "caution": "Some of these results are doubtful; see the notes after them.", "structure": {"cell": {"a": 8.458, "b": 5.242, "c": 7.251}, "sites": [["As", "4c", 0.0722, 0.25, 0.1731], ["As", "4c", 0.2665, 0.25, 0.8044], ["O", "4c", 0.2495, 0.25, 0.0555], ["O", "4c", 0.4069, 0.25, 0.4434], ["O", "8d", 0.0846, 0.5045, 0.321]], "relaxed_in": "r²SCAN+rVV10", "starting_structure": "a measured one from the Crystallography Open Database"}, "values": {"stable_charges": null, "transition_levels": null, "formation_energy_with_fermi_level_at_valence_band_top_eV": null, "formation_energy_with_fermi_level_in_mid_gap_eV": null}, "ground_state": {"method": "r²SCAN+rVV10", "program": "our DFT code", "energy_above_hull_meV_per_atom": 0, "magnetic_order": "none"}, "notes_on_the_results": {"notes": ["Charges from +1 to −1 were calculated, in a supercell of 96 atoms whose images lie 11.1 Å apart. There, at one mean-value k-point, away from Γ, VASP relaxed twelve defect structures with PBEsol, and then, with r²SCAN+rVV10, the best at each charge that the defect held. A relaxation stops, often at its first step in the second functional, once it is predicted to gain under 4 meV more in the first or 8 meV in the second, and that gain is counted. One that runs out of steps may have up to 50 meV left. The size correction (after Kumagai and Oba) uses a static permittivity of 5.6 to 14.2 by axis. Of three sites it is on the one that is lowest at a charge of −1, by 0.01 and 0.35 eV in PBEsol. Its other charges were started only there, and on another site its levels may differ.", "The band edges are HSE06's, by our DFT code, 5.5 eV apart. Aligned by the mean electrostatic potential, HSE06's valence-band top lies 0.57 eV below r²SCAN+rVV10's, and its conduction-band bottom 0.52 eV above r²SCAN+rVV10's, whose gap is 4.45 eV with the supercell's settings. Unless it is said below, a deep level stays put while those edges move, so its depth changes by that edge's shift.", "The defect's levels aren't settled, since at a charge of +1 the whole cell rearranged. Started from the same rearrangement, the perfect supercell gains nothing that matters in PBEsol, so the rearrangement is the defect's own, and reaches too far for this cell.", "The study goes on without counting those runs of the defect, so none of the numbers below is settled. As the Fermi level rises through the gap, the defect's charge goes from +1 to 0, then −1. (+1/0) lies 0.87 eV above the valence-band top and 4.66 eV below the conduction-band bottom. (0/−1) lies 2.23 eV above the valence-band top and 3.30 eV below the conduction-band bottom. A missing state could only deepen the acceptor level.", "At a charge of −1, it has 2 As at 1.72 to 1.80 Å, where O had 2 As at 1.71 to 1.80 Å, and lies 0.5 Å off the site. At a charge of 0, with one unpaired electron and 76% of the atoms' spin on one N, it has 2 As at 1.81 to 1.90 Å, where O had 2 As at 1.71 to 1.80 Å. At a charge of +1, with two unpaired electrons and 66% of the atoms' spin on one N, it has 2 As at 1.87 to 1.91 Å, where O had 2 As at 1.71 to 1.80 Å.", "Formation energy, not settled: 3.56 eV with the Fermi level in mid-gap (3.22 eV at the valence-band top and 0.79 eV at the conduction-band bottom), under the conditions of growth that favour the defect most, with chemical potentials, counted from the elements at 0 K, of −1.03 eV for N and −1.21 eV for O, in equilibrium with N₂ gas at 1000 K and 1 bar and solid As₂O₃ from the Materials Project.", "At a charge of 0 the defect can capture an electron from the conduction-band bottom, which frees 3.30 eV. Its luminescence isn't settled, since its levels aren't, so these numbers are only for information. The atoms then move, by 6.6 amu^½ Å in mass-weighted distance, and give 1.17 eV to phonons, so the emission peaks at 2.13 eV. Of that relaxation, 0.33 eV is the correction for the cell's size, mostly for the ions' polarisation beyond it. The motion and its forces are only those within the cell. By the forces that set off that motion, the phonons' mean energy is 65 meV, and so the Huang–Rhys factor is 18. That makes the band 0.65 eV wide at half its height in the cold, and 0.70 eV at 300 K. The two states' parabolas cross 0.97 eV up, which is the classical barrier to capture without light. Any error in HSE06's gap passes into these energies.", "At a charge of +1 at least one starting structure didn't settle, or rearranged the whole cell, and is left out.", "These further numbers aren't settled. Another state at a charge of +1 isn't counted, since the whole cell rearranged. If it is counted, then by r²SCAN+rVV10's own states, at +1, 0 and −1, the uncounted state at a charge of +1 misses being stable by 0.59 eV.", "The remaining notes are on the crystal's structure and ground state.", "Only estimates put some other structures of this formula higher, so one may still be lower. They rest partly on a stored DFT result in ABINIT's r²SCAN, shifted by a fit to the scale of our DFT code's r²SCAN+rVV10, and partly on structures that a learned potential relaxed, and DFT didn't."]}, "run_times": {"this_property": ["Our DFT code, r²SCAN single point, 2 runs (24 atoms): 12 s (36 k-points) and 29 s (120 k-points) on 4 vCPUs (AMD EPYC).", "Our DFT code, r²SCAN single point with band energies, 3 runs (24 atoms, 36 k-points): from 8 s (bands at 27 k-points) to 12 s (bands at 66 k-points) on 16 vCPUs (AMD EPYC), summing to 31 s.", "Our DFT code, r²SCAN single point with band energies (24 atoms, 64 k-points, bands at 4 k-points): 18 s on 4 vCPUs (AMD EPYC).", "Our DFT code, HSE06 single point with band energies (24 atoms, 24 k-points, bands at 4 k-points): 97 s on 16 vCPUs (AMD EPYC).", "Our DFT code, r²SCAN DFPT Γ-point phonons, permittivity and Born charges with their ground state (24 atoms, 36 k-points, further k-points of its own for the field's response): 63 s on 16 vCPUs (AMD EPYC).", "pydefect, finite-size charge corrections, 14 runs: 2 to 4 s each on 4 vCPUs (AMD EPYC), summing to 39 s.", "Its runs, timed or not, include those on the perfect crystal, and any on an element, but not those behind its hull of competing phases."]}}